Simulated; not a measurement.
{"fragment": "CH3N(CH2)CHCH", "formula": "C4H7N", "face": "CoSi₂(110)", "about": "Part of a network of reactions for the thermal atomic layer deposition of CoSi2 on itself. The slab was cut from the crystal at rev-vdW-DF2's lattice (a = 5.349 Å), and is 7.6 Å thick, with its lowest 60% of atoms held and Co and Si outermost. In rev-vdW-DF2 its surface energy is 16% above that of the lowest face that was tried, (111), at chemical potentials midway between those of the film's equilibria with its two neighbouring solids. In rev-vdW-DF2's tests of this slab with Cl, CO and an adatom, a finer k-mesh than the energies' moved an energy of adsorption by up to 0.03 eV (1.8%), a wider cell (where the site was the same) by 0.02 eV (1.3%), and more held layers by 0.03 eV (1.8%), where the percentages are of those energies' mean size.", "method": "Plane-wave PAW DFT. rev-vdW-DF2 made the structures and vibrations, from starts that learned potentials proposed, and r²SCAN+rVV10, optB88-vdW and RPBE are single points on those structures. optB88-vdW is close kin to rev-vdW-DF2, so their agreement shows little, and RPBE has no dispersion, so it binds large fragments too weakly. A star marks what is adsorbed. Each fragment is alone in its cell on a clean face, where a film that grows is crowded and rough. Energies are electronic, with no zero-point energy unless they say so. The slab is Co30Si60, with its lowest 54 atoms held, in a cell of 1.21 nm² by 25 Å, with a dipole correction. Its k-mesh is 2×2 shifted for structures and 3×3 shifted for energies, which are extrapolated from a Gaussian smearing of 0.2 eV. Each energy had a search for lower electronic states. rev-vdW-DF2's also tested for a magnet, and the other methods have spin only where it found one. Free molecules and solids were relaxed in rev-vdW-DF2 too, in cells and meshes of their own, and each method has one cutoff for them and the slab. Atoms count as bonded within 1.22 times the sum of their covalent radii plus 0.1 Å, and hollows of different stacking aren't told apart. Wavenumbers are with the slab held still, so by the reduced mass the stretch of a bond to one of its atoms is too low, by up to about half where that atom is much the lighter.", "search": "The learned potential PET-MAD relaxed 112 starts, which were made by docking it at random sites. It then tried 96 changes to the lowest. Another learned potential relaxed 144 more starts. DFT relaxed 5 of the proposed structures.", "known_errors": ["Against 9 binding energies of H, O and small molecules on Ru, Rh and Ir, derived from measurements, the mean absolute error was 0.33 eV (29% of the mean size) in rev-vdW-DF2, 0.49 (43%) in r²SCAN+rVV10, 0.33 (29%) in optB88-vdW and 0.29 (25%) in RPBE. In rev-vdW-DF2, all of them were too strong. RPBE's error is mostly that of NH₃ and two alkanes, which it binds too weakly or not at all. In rev-vdW-DF2, 7 differences between them of over 0.2 eV (0.61 on average) were 25% off, and 100% had the right sign. So rev-vdW-DF2 missed our pass mark (0.2 eV and 25%, with differences under 50% off and 85% right in sign). Trends between faces are barely tested. No measured case had a halogen, a precursor or a large ligand, or was on Mo or a compound.", "A random 75 early fragments were searched again, about three times as hard and from another seed. In rev-vdW-DF2 that found a state over 0.1 eV lower (3% of a mean formation energy) in 6 of them, by at most 0.8 eV. The larger ones among them had had about 50 to 65 starts on PET-MAD, where later ones have 112."], "first_starts_that_became_something_else_on_PET-MAD": {"CH3N(CH2)CCH* + H*": 1, "cyclo[CH(CH)CH2N(CH3)]*": 1}, "formation_energy_eV": {"reaction": "4 CH4(g) + NH3(g) → CH3N(CH2)CHCH* + 6 H2(g)", "rev-vdW-DF2": 3.52, "r²SCAN+rVV10": 3.81, "optB88-vdW": 3.51, "RPBE": 5.5, "range": "1.99 eV, 49% of their mean size (0.30 eV without RPBE)", "signs": "agree"}, "in_rev-vdW-DF2": {"bonded": "C to 1 Co and 1 Si; C to 1 Co; N to 1 Si; C to 1 Si", "bonds_to_the_slab_Å": {"C1–Si(s)": [1.88], "C1–Co(s)": [2.03], "C3–Co(s)": [2.03], "N5–Si(s)": [1.93], "C6–Si(s)": [1.99]}, "own_bonds_Å": {"C1–C3": 1.44, "C3–N5": 1.51, "N5–C6": 1.51, "N5–C9": 1.49}, "bader_charge_e": -1.67, "bader_charges_e": {"C1": -0.82, "C3": 0.09, "N5": -1.16, "C6": -0.33, "C9": 0.27}, "work_function_eV": {"clean": 5.09, "with_it": 4.22}, "d_band_centre_of_the_bonded_atoms_when_clean_eV": -1.17, "largest_move_of_a_slab_atom_Å": 0.28, "poses_and_their_eV_above_it_on_the_structures_mesh": [["C to 1 Co and 1 Si; C to 1 Co; N to 1 Si; C to 1 Si", 0.0], ["C to 1 Co and 1 Si; C to 1 Co; C to 1 Si", 0.07], ["C to 1 Co and 1 Si (×2); N to 1 Si; C to 1 Si", 0.17], ["C to 1 Co and 1 Si; C to 1 Co", 0.29], ["C to 1 Co and 1 Si; C to 1 Co (×2); N to 1 Si", 0.29]], "structure_Å": "C1 0.00 0.00 1.57; H2 -0.88 0.23 2.18; C3 1.22 0.68 1.89; H4 1.27 1.35 2.75; N5 2.56 0.02 1.64; C6 3.74 0.95 1.67; H7 4.29 0.82 2.62; H8 3.36 1.98 1.63; C9 2.80 -1.14 2.56; H10 1.99 -1.87 2.43; H11 2.82 -0.77 3.59; H12 3.76 -1.60 2.30; Co(s) 0.50 1.31 0.10; Si(s) -0.04 -1.14 0.08; Si(s) 2.27 -0.37 -0.22; Si(s) 4.92 0.75 0.09"}, "run_times": ["a search for a fragment's poses with the learned potential PET-MAD (102 atoms): 1,447 s on 16 vCPUs (Intel Xeon).", "relaxations with a learned potential, and not DFT (102 atoms): 34 s on one shared H100.", "rev-vdW-DF2 relaxation of a slab, 6 runs (90 to 102 atoms): 25 to 306 s each on 16 vCPUs (AMD EPYC, Intel Xeon).", "rev-vdW-DF2 single point on a slab, with a search for lower electronic states, 4 runs (90 to 102 atoms): 59 to 533 s each on 16 vCPUs (AMD EPYC, Intel Xeon).", "r²SCAN+rVV10 single point on a slab, with a search for lower electronic states, 2 runs (90 to 102 atoms): 132 to 250 s each on 16 vCPUs (AMD EPYC, Intel Xeon).", "optB88-vdW single point on a slab, with a search for lower electronic states, 2 runs (90 to 102 atoms): 64 to 154 s each on 16 vCPUs (Intel Xeon).", "RPBE single point on a slab, with a search for lower electronic states, 2 runs (90 to 102 atoms): 38 to 55 s each on 16 vCPUs (AMD EPYC).", "rev-vdW-DF2 force constants of an adsorbate by finite differences in the DFT code, 2 runs (102 atoms): 503 to 757 s each on 16 vCPUs (AMD EPYC)."]}